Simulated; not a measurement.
{"formula": "GaPoCl", "space_group": "Pnnm", "property": "refractive index and optical absorption", "method": {"name": "r²SCAN+rVV10 by independent particles, moved to HSE06's gap, without excitons, local fields, phonons or spin–orbit coupling", "program": "dft", "known_error": "In our tests on 54 crystals with direct gaps over 1.2 eV, it missed the refractive index measured below the gap by 3% on average, while Abbe numbers were about a quarter too high, and absorption near the edge was often only half the measured."}, "notes": ["Local fields would lower the index and the absorption most for light polarised perpendicular to its layers. In our tests on four layered semiconductors, that index less the one within the layers was 0.2 to 0.6 too high, so a large birefringence may be half the real one, and a small one many times too small or of the wrong sign. If p, d or f levels of Po form a band edge, spin–orbit coupling mixes them, which can shrink the spread between polarisations.", "The onsets share the error of HSE06's gap. We have no test against measurement on compounds of Po or At, and in our tests on 56 of Tl, Pb or Bi, HSE06 without spin–orbit coupling missed the measured gap by 0.5 eV on average, and was usually too wide.", "The remaining notes are on the crystal's structure and ground state.", "Nearly all the compounds of Po from which the hull is built are copies of like elements' compounds, so a missing competing phase is likelier than usual.", "Without spin–orbit coupling, the gap in r²SCAN+rVV10 of a compound of Pb, Bi or Po can be far wider than the real one, as it is in PbTe and Bi₂Te₃.", "With spin–orbit coupling a gap in r²SCAN+rVV10 is usually too narrow, so it needn't be nearer the real one than the gap without."], "caution": "Some of these results are doubtful; see the notes after them.", "values": {"refractive_index_at_long_wavelengths": 2.62, "electronic_permittivity": 6.87, "refractive_index_at_589_nm": 2.95, "refractive_index_at_589_nm_by_polarisation": {"along a": 2.8, "along b": 2.66, "along c": 3.36}, "birefringence_at_long_wavelengths": 0.371, "birefringence_at_589_nm": 0.704, "abbe_number": null, "onset_of_direct_absorption_at_1_per_μm_eV": 2.25, "onset_above_band_gap_eV": 0.04, "onset_of_direct_absorption_at_10_per_μm_eV": 2.99, "direct_absorption_at_589_nm_per_μm": 0, "efficiency_of_an_ideal_solar_cell_0.5_μm_thick_by_direct_absorption_percent": 16.8}, "structure": {"cell": {"a": 5.916, "b": 14.329, "c": 4.215}, "sites": [["Ga", "4g", 0.0072, 0.1879, 0], ["Po", "4g", 0.2298, 0.3536, 0], ["Cl", "4g", 0.2603, 0.0736, 0]], "relaxed_in": "r²SCAN+rVV10", "starting_structure": "a guess, made by putting other elements into another crystal's structure, with its cell estimated from like compounds, by learned potentials and a fit to DFT's volumes"}, "ground_state": {"method": "r²SCAN+rVV10", "program": "dft", "energy_above_hull_meV_per_atom": 0, "magnetic_order": "none"}, "notes_on_the_results": {"notes": ["Every transition is moved up by 0.37 eV, which makes the least direct gap 2.21 eV, as in HSE06. That is also its band gap.", "The transition across r²SCAN+rVV10's least direct gap, at Γ, is allowed: its Kane energy 2|p|²/m is 5.69 eV, as a mean over polarisations (0.00 along a, 0.00 along b and 17 along c).", "Some polarisation reaches 1 per μm at 2.22 eV, and at 2.82 eV all of them do, a spread of 0.61 eV. By axis, it is first reached at 2.82 eV along a, 2.65 eV along b and 2.22 eV along c.", "Up to 9 eV, the mean ε₂, smoothed by 0.1 eV, has peaks of 11 at 4.1 eV and 9.8 at 5.7 eV.", "The mean index rises by 0.3253 from 656 to 486 nm, for an Abbe number of 6.0, which doesn't count, since the crystal absorbs at or near those wavelengths.", "Sunlight (AM1.5G) offers 10.4 mA/cm² above the band gap of 2.21 eV, of which a film 500 nm thick on a mirror, with no reflection at its front, absorbs 9.6. With only the radiative loss of a perfect absorber with that gap, a film's efficiency would be 16.8%.", "Spin–orbit coupling, which is left out, narrows the least direct gap by 0.70 eV, and may move the onsets by as much. The absorption at 589 nm could then be much stronger. A solar cell's efficiency could be far from this one."]}, "run_times": {"this_property": ["HSE06 single point with band energies (12 atoms, 24 k-points, bands at 4 k-points): 32 s on 16 vCPUs (Intel Xeon).", "r²SCAN+rVV10 single point with independent-particle optics, 2 runs (12 atoms, 48 k-points): 25 s (1 k-point for the optics, 23 empty bands) and 5.9 min (63 empty bands, k·p interpolation between the k-points) on 4 vCPUs (AMD EPYC).", "Together these used 34 vCPU-minutes."]}}